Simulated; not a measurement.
{"formula": "CsNa2TlI4", "space_group": "P2/m", "property": "effective masses", "method": {"name": "r²SCAN+rVV10 without spin–orbit coupling or phonons, as the bare bands' conductivity masses, averaged over each edge's carriers at 300 K", "program": "The DFT code and BoltzTraP2 26.3.1", "known_error": "Without spin–orbit coupling, masses in compounds of Tl, Pb, Bi, Po or At can be far off, and in our tests on two lead chalcogenides were about four times the measured ones or more."}, "notes": ["A carrier's mass is the harmonic mean over directions.", "The distance to the next band is the least at one k-point, among the states within 0.1 eV of the edge.", "Spin–orbit coupling on its heavy atoms can change the masses markedly.", "Coordinates of k are in the reciprocal axes of the conventional cell.", "The remaining notes are on the crystal's structure and ground state.", "Without spin–orbit coupling, the gap in r²SCAN+rVV10 of a halide of Tl or Pb is typically about 10% too narrow.", "With spin–orbit coupling a gap in r²SCAN+rVV10 is usually too narrow, so it needn't be nearer the real one than the gap without."], "caution": "Some of these results are doubtful; see the notes after them.", "structure": {"cell": {"a": 8.245, "b": 4.739, "c": 8.672, "beta": 108.26}, "sites": [["Cs", "1a", 0, 0, 0], ["Na", "1f", 0, 0.5, 0.5], ["Na", "1g", 0.5, 0, 0.5], ["Tl", "1e", 0.5, 0.5, 0], ["I", "2m", 0.2513, 0, 0.7173], ["I", "2n", 0.2758, 0.5, 0.2922]], "relaxed_in": "r²SCAN+rVV10", "starting_structure": "a calculated one from the Alexandria database"}, "values": {"electron_mass_mₑ": 0.6, "electron_masses_by_direction_mₑ": {"along c": 0.41, "along b": 0.56, "normal to the bc plane": 1.3}, "electron_density_of_states_mass_mₑ": 0.76, "effective_density_of_conduction_states_at_300_K_per_cm3": 1.6e+19, "conduction_bottom_at": "zone-boundary point k = (0.5, 0, 0)", "distance_to_the_next_conduction_band_eV": 0.45, "hole_mass_mₑ": 1.4, "hole_masses_by_direction_mₑ": {"at 9° from c": 0.64, "along b": 2.1, "at 9° from the normal to the bc plane": 5.4}, "hole_density_of_states_mass_mₑ": 3.4, "effective_density_of_valence_states_at_300_K_per_cm3": 1.6e+20, "valence_top_at": "near k = (0.2, 0.02, −0.56)", "distance_to_the_next_valence_band_eV": 0.37}, "ground_state": {"method": "r²SCAN+rVV10", "program": "dft", "energy_above_hull_meV_per_atom": 44, "magnetic_order": "none"}, "notes_on_the_results": {"notes": ["HSE06 puts the valence top at zone-boundary point k = (0, 0, 0.5), so the holes' masses may differ from these."]}, "run_times": {"this_property": ["r²SCAN+rVV10 single point with band energies, 6 runs (8 atoms, 32 k-points): from 5 s (bands at 52 k-points) to 16 s (bands at 263 k-points) on 16 vCPUs, summing to 69 s.", "r²SCAN+rVV10 single point with band energies (8 atoms, 32 k-points, bands at 1 k-point): 10 s on 4 vCPUs (Intel Xeon).", "BoltzTraP2, band interpolation and Boltzmann transport (8 atoms, 5 bands, 693 irreducible k-points): 19 s on 4 vCPUs (AMD EPYC).", "Together these used 20 vCPU-minutes."]}}